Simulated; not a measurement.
{"series": "Defects on Al's site in AlP, at a charge of +1, as scatterers of heat", "what_changes": "the guest", "about": "These values are gathered from the members' own records, and the series may have further members that aren't given here. A pair of members is compared in the methods that have both. The methods disagree on it if two put it in opposite orders, each by more than any stated margin, and it's otherwise too close to tell if one is within that margin. Signs are counted likewise. A percentage is null where the mean size is within the margin. Agreement between methods doesn't show that they're right.", "quantities": [{"quantity": "the thermal resistivity that 1e20 defects per cm³ add at 300 K, in m K/kW", "methods_and_checks": ["Each value is from VASP's force constants in that method, our T-matrix for one defect, and phono3py's Boltzmann equation, with our own sum over the three lowest branches. HSE06 and PBEsol take part of their force constants from r²SCAN, so the three aren't independent. Scattering by free carriers is left out, and for dopants that give them the measured added resistivity is typically four times r²SCAN's. For other impurities r²SCAN's is typically off by a factor of 1.6, either way. Both missed our pass mark of 1.5. Defects nearly always lower the conductivity, so the tally of signs says little here."], "members": [{"member": "C", "r²SCAN": 5.86, "HSE06": 6.0, "PBEsol": 6.07}, {"member": "Si", "r²SCAN": 1.69, "HSE06": 1.73, "PBEsol": 1.61}, {"member": "Ti", "r²SCAN": 7.01, "HSE06": 6.96, "PBEsol": 8.39}, {"member": "Cr", "r²SCAN": 5.25, "HSE06": 5.91, "PBEsol": 5.32}, {"member": "Ge", "r²SCAN": 5.89, "HSE06": 5.67, "PBEsol": 5.98}, {"member": "Zr", "r²SCAN": 13.0, "HSE06": 12.9, "PBEsol": 14.9}, {"member": "Mo", "r²SCAN": 10.9, "HSE06": 11.0, "PBEsol": 12.3}, {"member": "Ru", "r²SCAN": 10.3, "HSE06": 10.3, "PBEsol": 11.2}, {"member": "Sn", "r²SCAN": 11.6, "HSE06": 11.5, "PBEsol": 12.7}, {"member": "W", "r²SCAN": 16.8, "HSE06": 16.8, "PBEsol": 19.4}], "agreement": {"all methods": {"on_each_member's_sign": {"agree": 10, "disagree": 0}, "on_each_pair's_order": {"agree": 43, "disagree": 2}}, "HSE06 against r²SCAN": {"on_each_member's_sign": {"agree": 10, "disagree": 0}, "on_each_pair's_order": {"agree": 43, "disagree": 2}, "mean_difference": 0.047, "mean_absolute_difference_as_percent_of_the_mean_size": 1.6, "mean_absolute_difference_in_changes_between_members_as_percent_of_their_mean_size": 4.6}, "PBEsol against r²SCAN": {"on_each_member's_sign": {"agree": 10, "disagree": 0}, "on_each_pair's_order": {"agree": 44, "disagree": 1}, "mean_difference": 0.957, "mean_absolute_difference_as_percent_of_the_mean_size": 11.0, "mean_absolute_difference_in_changes_between_members_as_percent_of_their_mean_size": 19.9}}}, {"quantity": "the fall in the conductivity, as a mean over directions, at 300 K with 1e20 defects per cm³, in per cent", "methods_and_checks": ["Each value is from VASP's force constants in that method, our T-matrix for one defect, and phono3py's Boltzmann equation, with our own sum over the three lowest branches. HSE06 and PBEsol take part of their force constants from r²SCAN, so the three aren't independent. Scattering by free carriers is left out, and for dopants that give them the measured added resistivity is typically four times r²SCAN's. For other impurities r²SCAN's is typically off by a factor of 1.6, either way. Both missed our pass mark of 1.5. Defects nearly always lower the conductivity, so the tally of signs says little here."], "members": [{"member": "C", "r²SCAN": 38.6, "HSE06": 39.1, "PBEsol": 33.8}, {"member": "Si", "r²SCAN": 15.4, "HSE06": 15.6, "PBEsol": 11.9}, {"member": "Ti", "r²SCAN": 43.0, "HSE06": 42.7, "PBEsol": 41.4}, {"member": "Cr", "r²SCAN": 36.1, "HSE06": 38.7, "PBEsol": 31.0}, {"member": "Ge", "r²SCAN": 38.7, "HSE06": 37.7, "PBEsol": 33.5}, {"member": "Zr", "r²SCAN": 58.2, "HSE06": 58.1, "PBEsol": 55.6}, {"member": "Mo", "r²SCAN": 54.0, "HSE06": 54.1, "PBEsol": 50.9}, {"member": "Ru", "r²SCAN": 52.6, "HSE06": 52.4, "PBEsol": 48.7}, {"member": "Sn", "r²SCAN": 55.4, "HSE06": 55.1, "PBEsol": 51.7}, {"member": "W", "r²SCAN": 64.4, "HSE06": 64.2, "PBEsol": 62.1}], "agreement": {"margin": 1.0, "all methods": {"on_each_member's_sign": {"agree": 10, "disagree": 0}, "on_each_pair's_order": {"agree": 41, "disagree": 0, "too_close_to_tell": 4}}, "HSE06 against r²SCAN": {"on_each_member's_sign": {"agree": 10, "disagree": 0}, "on_each_pair's_order": {"agree": 41, "disagree": 0, "too_close_to_tell": 4}, "mean_difference": 0.13, "mean_absolute_difference_as_percent_of_the_mean_size": 1.2, "mean_absolute_difference_in_changes_between_members_as_percent_of_their_mean_size": 5.6}, "PBEsol against r²SCAN": {"on_each_member's_sign": {"agree": 10, "disagree": 0}, "on_each_pair's_order": {"agree": 43, "disagree": 0, "too_close_to_tell": 2}, "mean_difference": -3.58, "mean_absolute_difference_as_percent_of_the_mean_size": 7.8, "mean_absolute_difference_in_changes_between_members_as_percent_of_their_mean_size": 8.9}}}, {"quantity": "the guest's mean stiffness against being moved alone, as a change in per cent from that of the atom that it replaces", "methods_and_checks": ["Each value is from VASP's force constants in that method, our T-matrix for one defect, and phono3py's Boltzmann equation, with our own sum over the three lowest branches. HSE06 and PBEsol take part of their force constants from r²SCAN, so the three aren't independent. Scattering by free carriers is left out, and for dopants that give them the measured added resistivity is typically four times r²SCAN's. For other impurities r²SCAN's is typically off by a factor of 1.6, either way. Both missed our pass mark of 1.5."], "members": [{"member": "C", "r²SCAN": 11.0, "HSE06": 26.0, "PBEsol": 19.0}, {"member": "Si", "r²SCAN": 25.0, "HSE06": 30.0, "PBEsol": 26.0}, {"member": "Ti", "r²SCAN": 21.0, "HSE06": 21.0, "PBEsol": 23.0}, {"member": "Cr", "r²SCAN": 16.0, "HSE06": 7.0, "PBEsol": 26.0}, {"member": "Ge", "r²SCAN": 17.0, "HSE06": 21.0, "PBEsol": 16.0}, {"member": "Zr", "r²SCAN": 26.0, "HSE06": 26.0, "PBEsol": 27.0}, {"member": "Mo", "r²SCAN": 42.0, "HSE06": 40.0, "PBEsol": 51.0}, {"member": "Ru", "r²SCAN": 60.0, "HSE06": 61.0, "PBEsol": 70.0}, {"member": "Sn", "r²SCAN": 13.0, "HSE06": 16.0, "PBEsol": 11.0}, {"member": "W", "r²SCAN": 66.0, "HSE06": 66.0, "PBEsol": 77.0}], "agreement": {"margin": 2.0, "all methods": {"on_each_member's_sign": {"agree": 10, "disagree": 0}, "on_each_pair's_order": {"agree": 33, "disagree": 6, "too_close_to_tell": 6}}, "HSE06 against r²SCAN": {"on_each_member's_sign": {"agree": 10, "disagree": 0}, "on_each_pair's_order": {"agree": 36, "disagree": 4, "too_close_to_tell": 5}, "mean_difference": 1.7, "mean_absolute_difference_as_percent_of_the_mean_size": 13.1, "mean_absolute_difference_in_changes_between_members_as_percent_of_their_mean_size": 29.9}, "PBEsol against r²SCAN": {"on_each_member's_sign": {"agree": 10, "disagree": 0}, "on_each_pair's_order": {"agree": 38, "disagree": 2, "too_close_to_tell": 5}, "mean_difference": 4.9, "mean_absolute_difference_as_percent_of_the_mean_size": 18.5, "mean_absolute_difference_in_changes_between_members_as_percent_of_their_mean_size": 27.3}}}]}